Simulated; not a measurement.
{"formula": "Y2Ti2O5Se2", "space_group": "I4/mmm", "property": "Bader charges", "method": {"name": "r²SCAN, with Bader's analysis of the density", "program": "our DFT code", "known_error": "In our tests on over 100 crystals, our DFT code's and VASP's mean charges of an element differed by 0.01 e in the median, and by about 0.3 e at most, in perchlorates, where our DFT code's match a calculation with all the electrons."}, "notes": ["Sites are numbered by element in the order of the structure's list, and are given only where an element's atoms differ by 0.05 e or more.", "A Bader charge is not an oxidation state: in a salt it's usually smaller, and in an alloy it also counts how the atoms share the space.", "Our own script averages the atoms' charges, and gives any maximum of the density on a bond between two like atoms of a non-metal or metalloid to those atoms."], "values": {"mean_charges_e": {"Y": 2.08, "Ti": 2.32, "O": -1.26, "Se": -1.25}, "charges_of_unlike_sites_e": {"O1": -1.09, "O2": -1.3}, "mean_basin_volumes_Å3": {"Y": 13.1, "Ti": 7.4, "O": 14.7, "Se": 28.4}}, "structure": {"cell": {"a": 3.797, "c": 24.133}, "sites": [["Y", "4e", 0, 0, 0.3439], ["Ti", "4e", 0, 0, 0.0745], ["O", "2a", 0, 0, 0], ["O", "8g", 0, 0.5, 0.0936], ["Se", "4e", 0, 0, 0.201]], "relaxed_in": "r²SCAN", "starting_structure": "a calculated one from the Alexandria database"}, "ground_state": {"method": "r²SCAN", "program": "our DFT code", "energy_above_hull_meV_per_atom": 0, "magnetic_order": "none"}, "notes_on_the_results": {"notes": ["The remaining notes are on the crystal's structure and ground state.", "At its size, the gap in r²SCAN is typically 20 to 40% too narrow, by our tests, and can be under half the real one."]}, "run_times": {"this_property": ["Our DFT code, r²SCAN single point with Bader charges (11 atoms, 200 k-points): 14 s on 4 vCPUs (AMD EPYC)."]}}